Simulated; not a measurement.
{"formula": "C12H18O2S", "space_group": "P-1", "property": "orbital make-up of the electronic states", "method": {"name": "r²SCAN+rVV10, with Löwdin's projections of the states", "program": "our DFT code", "known_error": "In our tests on 61 crystals, our DFT code and VASP agreed within 0.05 eV on a centre and 1 point on a share nine times in ten, but another choice of orbitals often changes a share by 10 to 60% of itself, and typically moves a centre by 0.1 eV, or by 0.3 for an early metal's d and 0.7 for a metal's p."}, "notes": ["Our DFT code projects the states on free atoms' orbitals, made orthogonal by Löwdin's method, and our own script averages over energy, so counts and shares are approximate.", "A shell's centre is the mean energy of the middle 80% of its filled states, over all its element's atoms, and its marks are the means around their 10% and 90% points. Its count includes its share of the bonds, so a formally empty shell has one too.", "Energies are from the valence-band top, and states are counted down to −12 eV. A shell may have gaps between its marks, so its centre is a mean and needn't be a level. Weight in a distant band can pull a mark far out, and the centre too.", "The shares of the highest filled and the lowest empty state are means over any states that are degenerate with them. Those within 0.3 eV can differ, since a flatter band nearby can outweigh that state.", "The rest of the states lies in shells that aren't named, such as most elements' outer s, or in no orbital, as between the atoms.", "The remaining notes are on the crystal's structure and ground state.", "In a crystal of molecules, the gap in r²SCAN+rVV10 was typically 35 to 45% narrower than by G₀W₀ in our tests."], "caution": "Some of these results are doubtful; see the notes after them.", "values": {"filled_shells": {"C 2p": {"electrons_per_atom": 2.9, "centre_eV": -4.9, "lower_mark_eV": -9.1, "upper_mark_eV": -1.6}, "H 1s": {"electrons_per_atom": 0.7, "centre_eV": -5.36, "lower_mark_eV": -10.3, "upper_mark_eV": -2.1}, "O 2p": {"electrons_per_atom": 4.6, "centre_eV": -4.05, "lower_mark_eV": -8.9, "upper_mark_eV": -0.8}, "S 3p": {"electrons_per_atom": 4.0, "centre_eV": -2.23, "lower_mark_eV": -6.3, "upper_mark_eV": -0.1}}, "shares_within_0.3_eV_of_the_valence_band_top_percent": {"S 3p": 63, "C 2p": 17, "O 2p": 11, "H 1s": 7, "the rest": 2}, "shares_within_0.3_eV_of_the_conduction_band_bottom_percent": {"C 2p": 63, "S 3p": 13, "H 1s": 10, "O 2p": 2, "the rest": 13}, "shares_of_the_highest_filled_state_percent": {"S 3p": 64, "C 2p": 15, "O 2p": 13, "H 1s": 7, "the rest": 2}, "shares_of_the_lowest_empty_state_percent": {"C 2p": 61, "S 3p": 13, "H 1s": 10, "O 2p": 2, "the rest": 14}}, "structure": {"cell": {"a": 6.488, "b": 8.085, "c": 10.794, "alpha": 97.88, "beta": 94.51, "gamma": 104.16}, "sites": [["C", "2i", -0.0023, 0.1656, 0.1914], ["C", "2i", 0.0232, 0.3508, 0.1664], ["C", "2i", 0.0433, 0.8555, 0.6713], ["C", "2i", 0.0623, 0.7357, 0.4688], ["C", "2i", 0.1806, 0.3302, 0.5661], ["C", "2i", 0.1934, 0.1746, 0.3589], ["C", "2i", 0.2066, 0.4122, 0.0897], ["C", "2i", 0.2239, 0.1256, 0.2232], ["C", "2i", 0.3038, 0.2698, 0.4644], ["C", "2i", 0.4172, 0.4073, 0.1606], ["C", "2i", 0.4211, 0.2214, 0.1703], ["C", "2i", 0.4318, 0.8712, 0.2551], ["H", "2i", 0.0511, 0.4373, 0.2568], ["H", "2i", 0.1191, 0.867, 0.4477], ["H", "2i", 0.1338, 0.9888, 0.6688], ["H", "2i", 0.1302, 0.6426, 0.8796], ["H", "2i", 0.1437, 0.6523, 0.4145], ["H", "2i", 0.1507, 0.9169, 0.9803], ["H", "2i", 0.1812, 0.3303, -0.0029], ["H", "2i", 0.2104, 0.5433, 0.0729], ["H", "2i", 0.2204, 0.2878, 0.6552], ["H", "2i", 0.227, 0.4719, 0.5861], ["H", "2i", 0.4143, 0.7351, 0.2604], ["H", "2i", 0.4289, 0.1534, 0.0765], ["H", "2i", 0.4363, 0.4815, 0.2556], ["H", "2i", 0.4403, 0.0841, 0.8015], ["H", "2i", 0.4777, 0.3144, 0.4759], ["H", "2i", 0.4681, 0.9447, 0.3506], ["H", "2i", 0.4358, 0.7807, 0.77], ["H", "2i", 0.4461, 0.5323, 0.8855], ["O", "2i", 0.1302, 0.7366, 0.5988], ["O", "2i", 0.1499, 0.9574, 0.8987], ["S", "2i", 0.1782, 0.8892, 0.1849]], "relaxed_in": "r²SCAN+rVV10", "starting_structure": "a measured one from the Crystallography Open Database"}, "ground_state": {"method": "r²SCAN+rVV10", "program": "our DFT code", "energy_above_hull_meV_per_atom": 170, "magnetic_order": "none"}, "notes_on_the_results": {"notes": ["What a shell has below the lowest energy that is counted, as in the 2s bands of N, O and F, is left out, so its count can be short. That limit may run through a band here, so the marks and centres of H 1s may depend on it.", "The remaining notes are on the crystal's structure and ground state.", "Its volume ends 7% smaller than in the measured structure from which it began. The calculation leaves out thermal and zero-point expansion."]}, "run_times": {"this_property": ["Our DFT code, r²SCAN+rVV10 single point with density of states (66 atoms, 48 k-points, 378-point k-mesh for the density of states): 1.7 min on 16 vCPUs (AMD EPYC)."]}}